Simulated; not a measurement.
{"material": "amorphous Si₀.₆Sr₀.₄O₀.₉₇N₀.₄₂ on InGaSb₂", "family": "amorphous insulators on silicon, germanium and other cubic channels", "design": {"channel": "InGaSb2", "host": "Si", "guest": "Sr", "share": 0.4, "nitrogen": 0.3}, "what": "one periodic stack of amorphous Si₀.₆Sr₀.₄O₀.₉₇N₀.₄₂ and InGaSb₂(001), with two interfaces", "formula": "Ga24In24Sr31N36O83Sb40Si47", "method": "A stack is periodic, with two abrupt interfaces on InGaSb₂(001), and has no native oxide, interlayer, hydrogen or fixed charge. Both of the channel's faces end in Ga and In. The insulator has just enough extra anions to take the electrons of the faces' cut bonds. The channel is an unstrained, ordered cell of eight atoms, and not a random alloy. The insulator was melted and quenched between the faces by the learned potential PET-MAD, with every mass set to 25 u, under restraints that keep the channel whole, its back bonds free of anions, the anions apart and the film unpolarised. Then r²SCAN relaxed it for up to about eight steps at one k-point, with the channel's inner planes held, and lined up the two sides by the potentials at their atoms. The insulator's edges are medians over 6 cells of the glass alone, which PET-MAD quenched and r²SCAN relaxed. They are from PBE0 with 1/ε∞ of exact exchange, in one snapshot of PET-MAD's zero-point and 300 K vibrations. The channel's edges are HSE06's at r²SCAN's lattice, with the valence edge raised as spin–orbit coupling raises r²SCAN's. The code is our DFT code, but for the channel's lattice and spin–orbit shift and the glass's ε∞, which are VASP's.", "check_against_measurements": {"summary": "This method failed its check, against internal photoemission from one group on 12 channels and photoemission from seven groups on silicon. Between channels, a change in the insulator's conduction edge over the channel's valence edge was 0.68 eV off (root mean square), where 0.5 was allowed and predicting no change gives 0.70. A change of insulator was 0.69 eV off for electrons, against 0.64, and 0.87 for holes, against 0.92. Without silica, both were about twice as far off as predicting no change. Against internal photoemission, the conduction edges of insulators other than silica lay 0.5 eV too low on silicon, on average, and 0.5 eV too high on germanium. Barriers for holes were 0.7 eV too high on average, and Al₂O₃'s and HfO₂'s on silicon 0.9 to 2.3 eV too high. Nine of the alloy channels weren't compared, SiGe among them. The channel's gap, which the barrier for electrons subtracts, is unchecked, as are the density, the permittivity and the bonds.", "properties": {}}, "caveats": ["The potential feels no long-range field, and it sets where the ions near the interface end up, and so the interface's dipole. Melting eight pairs again in r²SCAN moved their mean barriers by up to 0.7 eV, and the standard errors leave that out.", "A stack has a gap if r²SCAN gives it over 0.3 eV at its one k-point. The others are averaged in, and the mean is unsound if they are the majority.", "By our own rule, a cell is partly crystallised if its cations' strongest Bragg peak is over half a perfect crystal's. Glassy ones have 0.15 to 0.4 of it, and some lie between.", "The hybrid's gaps of these glasses can miss those of real films by about 2 eV either way. Silica's is 9.9 eV against a measured 8.9 (Afanas'ev and Stesmans, 2000)."], "caution": "Some of these results are doubtful; see the notes after them.", "this_stack": {"electron_barrier_ev": 3.442, "hole_barrier_ev": 2.267, "r2scan_gap_at_one_k_point_ev": 0.107}, "mean_of_all_stacks": {"electron_barrier_ev": 3.339, "hole_barrier_ev": 2.367, "percent_with_a_gap": 60.0}, "partly_crystallised": false, "strongest_bragg_peak_of_the_cations": 0.12, "mean_atom_of_the_channel_faces": {"bonds_to_insulator_anions": 1.938, "bonds_to_insulator_cations": 0.25, "bonds_along_the_face": 0.125, "share_with_under_four_bonds": 0.062}, "largest_force_left_ev_angstrom": 0.08, "quench_ps": 13.8, "structure_from_learned_potential": {"lattice_angstrom": [[12.697, 0.0, 0.0], [0.0, 12.697, 0.0], [0.0, 0.0, 36.129]], "sites_fractional": [["Ga", 0.0093, 0.0301, 0.4303], ["In", 0.2288, 0.1899, 0.4545], ["Ga", 0.0025, 0.5793, 0.444], ["In", 0.2453, 0.7617, 0.4364], ["Ga", 0.5401, 0.0503, 0.4351], ["In", 0.6944, 0.2186, 0.4345], ["Ga", 0.534, 0.5468, 0.4395], ["In", 0.7996, 0.8205, 0.4212], ["Sb", 0.115, 0.3794, 0.4103], ["Sb", 0.3814, 0.1411, 0.3966], ["Sb", 0.124, 0.8883, 0.3897], ["Sb", 0.3811, 0.6267, 0.3965], ["Sb", 0.6102, 0.3856, 0.3906], ["Sb", 0.8794, 0.1522, 0.3939], ["Sb", 0.6164, 0.8948, 0.3902], ["Sb", 0.8861, 0.6407, 0.388], ["Ga", 0.009, 0.2682, 0.3547], ["In", 0.2636, 0.0109, 0.35], ["Ga", 0.0121, 0.7589, 0.3484], ["In", 0.243, 0.4901, 0.3559], ["Ga", 0.499, 0.2564, 0.3501], ["In", 0.7621, 0.0128, 0.3499], ["Ga", 0.5016, 0.7518, 0.3521], ["In", 0.7524, 0.4991, 0.3501], ["Sb", 0.1164, 0.125, 0.3075], ["Sb", 0.3836, 0.375, 0.3075], ["Sb", 0.1164, 0.625, 0.3075], ["Sb", 0.3836, 0.875, 0.3075], ["Sb", 0.6164, 0.125, 0.3075], ["Sb", 0.8836, 0.375, 0.3075], ["Sb", 0.6164, 0.625, 0.3075], ["Sb", 0.8836, 0.875, 0.3075], ["Ga", 0.0, 0.0, 0.2636], ["In", 0.25, 0.25, 0.2636], ["Ga", 0.0, 0.5, 0.2636], ["In", 0.25, 0.75, 0.2636], ["Ga", 0.5, 0.0, 0.2636], ["In", 0.75, 0.25, 0.2636], ["Ga", 0.5, 0.5, 0.2636], ["In", 0.75, 0.75, 0.2636], ["Sb", 0.1164, 0.375, 0.2197], ["Sb", 0.3836, 0.125, 0.2197], ["Sb", 0.1164, 0.875, 0.2197], ["Sb", 0.3836, 0.625, 0.2197], ["Sb", 0.6164, 0.375, 0.2197], ["Sb", 0.8836, 0.125, 0.2197], ["Sb", 0.6164, 0.875, 0.2197], ["Sb", 0.8836, 0.625, 0.2197], ["Ga", 0.0, 0.25, 0.1757], ["In", 0.25, 0.0, 0.1757], ["Ga", 0.0, 0.75, 0.1757], ["In", 0.25, 0.5, 0.1757], ["Ga", 0.5, 0.25, 0.1757], ["In", 0.75, 0.0, 0.1757], ["Ga", 0.5, 0.75, 0.1757], ["In", 0.75, 0.5, 0.1757], ["Sb", 0.1164, 0.125, 0.1318], ["Sb", 0.3836, 0.375, 0.1318], ["Sb", 0.1164, 0.625, 0.1318], ["Sb", 0.3836, 0.875, 0.1318], ["Sb", 0.6164, 0.125, 0.1318], ["Sb", 0.8836, 0.375, 0.1318], ["Sb", 0.6164, 0.625, 0.1318], ["Sb", 0.8836, 0.875, 0.1318], ["Ga", 0.0012, 0.9916, 0.0875], ["In", 0.2511, 0.2505, 0.086], ["Ga", 0.016, 0.4841, 0.0895], ["In", 0.2586, 0.7397, 0.086], ["Ga", 0.4991, 0.9981, 0.0905], ["In", 0.7566, 0.2485, 0.0861], ["Ga", 0.5009, 0.4991, 0.0844], ["In", 0.742, 0.7584, 0.0886], ["Sb", 0.0989, 0.3483, 0.0419], ["Sb", 0.3902, 0.1171, 0.047], ["Sb", 0.1148, 0.8578, 0.0435], ["Sb", 0.3728, 0.6133, 0.0328], ["Sb", 0.6338, 0.3844, 0.0415], ["Sb", 0.8702, 0.0979, 0.0415], ["Sb", 0.5941, 0.8683, 0.0436], ["Sb", 0.8923, 0.6255, 0.0567], ["Ga", 0.0122, 0.1596, 0.9934], ["In", 0.2395, 0.9983, 0.0051], ["Ga", 0.0091, 0.7066, 0.0047], ["In", 0.2121, 0.4792, 0.9943], ["Ga", 0.5323, 0.2257, 0.0073], ["In", 0.7005, 0.0051, 0.9968], ["Ga", 0.4583, 0.7797, 0.9943], ["In", 0.766, 0.5399, 0.0042], ["N", 0.7431, 0.1764, 0.8495], ["Si", 0.6748, 0.2643, 0.8253], ["N", 0.2822, 0.8049, 0.7929], ["O", 0.9333, 0.5589, 0.782], ["O", 0.8477, 0.9776, 0.707], ["Sr", 0.0022, 0.0437, 0.7618], ["O", 0.5709, 0.4358, 0.4716], ["Si", 0.4234, 0.8921, 0.5002], ["Sr", 0.8182, 0.4238, 0.7555], ["Si", 0.9769, 0.4902, 0.9532], ["Sr", 0.9018, 0.4193, 0.5193], ["O", 0.2118, 0.0555, 0.675], ["N", 0.9384, 0.616, 0.4941], ["Si", 0.0367, 0.7942, 0.8277], ["Sr", 0.9255, 0.2707, 0.8342], ["O", 0.081, 0.2591, 0.8892], ["Si", 0.9552, 0.5716, 0.8254], ["O", 0.9743, 0.0157, 0.5693], ["N", 0.8656, 0.9924, 0.5091], ["O", 0.7642, 0.0606, 0.5683], ["O", 0.081, 0.1766, 0.7183], ["Sr", 0.6457, 0.8927, 0.8982], ["O", 0.5721, 0.0691, 0.9001], ["Si", 0.4152, 0.7678, 0.692], ["O", 0.4291, 0.3147, 0.9885], ["N", 0.3862, 0.4095, 0.8028], ["N", 0.1348, 0.8656, 0.8463], ["O", 0.8596, 0.4617, 0.9666], ["Si", 0.3632, 0.4718, 0.8456], ["Si", 0.825, 0.7763, 0.9487], ["O", 0.6577, 0.3588, 0.7244], ["O", 0.6372, 0.5952, 0.5887], ["O", 0.8079, 0.7604, 0.9024], ["N", 0.4445, 0.1624, 0.5619], ["Si", 0.1981, 0.159, 0.7002], ["O", 0.6782, 0.2218, 0.7807], ["Si", 0.6404, 0.8595, 0.8073], ["Si", 0.4918, 0.3079, 0.8771], ["Si", 0.8014, 0.6587, 0.4926], ["Sr", 0.7133, 0.7916, 0.7068], ["O", 0.6335, 0.9416, 0.5994], ["N", 0.0699, 0.5824, 0.975], ["Sr", 0.2851, 0.7348, 0.8661], ["Si", 0.0482, 0.6964, 0.5038], ["O", 0.2756, 0.3741, 0.9455], ["N", 0.6261, 0.5851, 0.9117], ["N", 0.4303, 0.6387, 0.5996], ["O", 0.3852, 0.4654, 0.6449], ["Si", 0.6084, 0.2588, 0.745], ["N", 0.5341, 0.2581, 0.8352], ["O", 0.8345, 0.849, 0.6513], ["Si", 0.5213, 0.5121, 0.9], ["O", 0.4276, 0.2706, 0.6245], ["Si", 0.513, 0.1266, 0.9339], ["N", 0.9879, 0.9999, 0.6463], ["Sr", 0.1384, 0.9759, 0.5254], ["O", 0.1552, 0.0028, 0.5966], ["O", 0.1245, 0.6668, 0.5373], ["O", 0.74, 0.375, 0.824], ["Si", 0.1799, 0.8941, 0.8014], ["Si", 0.8761, 0.0683, 0.5467], ["Si", 0.926, 0.3827, 0.6574], ["O", 0.8025, 0.9939, 0.8783], ["N", 0.9578, 0.7592, 0.9562], ["O", 0.6939, 0.8572, 0.7664], ["Si", 0.4897, 0.1575, 0.6064], ["O", 0.5731, 0.6669, 0.4639], ["N", 0.6219, 0.1656, 0.6122], ["Si", 0.4154, 0.4959, 0.7667], ["Sr", 0.4097, 0.2854, 0.6978], ["Sr", 0.1668, 0.4853, 0.785], ["Sr", 0.4645, 0.0358, 0.8396], ["O", 0.9499, 0.2541, 0.7668], ["O", 0.3668, 0.8751, 0.9725], ["Si", 0.8032, 0.5826, 0.6715], ["O", 0.2325, 0.604, 0.6318], ["Sr", 0.5784, 0.7726, 0.6203], ["N", 0.9319, 0.9103, 0.4404], ["N", 0.1825, 0.6445, 0.7377], ["O", 0.8801, 0.3068, 0.9007], ["N", 0.9713, 0.159, 0.9448], ["O", 0.9055, 0.199, 0.5515], ["Si", 0.9711, 0.2648, 0.5852], ["O", 0.3327, 0.8402, 0.6697], ["N", 0.8064, 0.7883, 0.4793], ["O", 0.3737, 0.3619, 0.871], ["Si", 0.2857, 0.6995, 0.7587], ["Si", 0.5114, 0.5611, 0.5734], ["O", 0.4251, 0.0774, 0.633], ["O", 0.0915, 0.3839, 0.7349], ["Si", 0.4074, 0.8576, 0.7762], ["O", 0.5767, 0.384, 0.6512], ["O", 0.0127, 0.8233, 0.5053], ["N", 0.4903, 0.5866, 0.5284], ["O", 0.1122, 0.6724, 0.463], ["O", 0.688, 0.6342, 0.6654], ["Sr", 0.2198, 0.1816, 0.9339], ["N", 0.5086, 0.8042, 0.5212], ["Sr", 0.327, 0.7007, 0.5431], ["O", 0.1543, 0.1362, 0.9942], ["O", 0.7583, 0.5451, 0.473], ["O", 0.3816, 0.895, 0.8955], ["Si", 0.4755, 0.3902, 0.6237], ["O", 0.4087, 0.6467, 0.6744], ["Si", 0.3049, 0.0804, 0.7747], ["O", 0.0288, 0.4505, 0.6489], ["Si", 0.5625, 0.6842, 0.5093], ["O", 0.9192, 0.8154, 0.8437], ["O", 0.0028, 0.7728, 0.6096], ["O", 0.8313, 0.5958, 0.7146], ["Si", 0.6941, 0.4335, 0.4853], ["Si", 0.6334, 0.668, 0.9453], ["O", 0.2914, 0.1467, 0.7327], ["Si", 0.8153, 0.7468, 0.8567], ["N", 0.3221, 0.1997, 0.5014], ["Sr", 0.1355, 0.4451, 0.8902], ["O", 0.6027, 0.1617, 0.7159], ["O", 0.1096, 0.0767, 0.4634], ["N", 0.5087, 0.8321, 0.8069], ["Sr", 0.4677, 0.3417, 0.523], ["O", 0.7738, 0.8945, 0.9553], ["Si", 0.3584, 0.595, 0.6352], ["O", 0.2333, 0.2623, 0.6766], ["O", 0.0209, 0.3664, 0.5665], ["Sr", 0.2557, 0.1624, 0.6168], ["O", 0.5338, 0.8153, 0.6845], ["Sr", 0.773, 0.1497, 0.9182], ["Si", 0.346, 0.9438, 0.9343], ["N", 0.6998, 0.7794, 0.8389], ["Si", 0.3738, 0.106, 0.529], ["O", 0.457, 0.4682, 0.9367], ["Sr", 0.0577, 0.9084, 0.9103], ["Si", 0.8855, 0.7592, 0.6234], ["N", 0.6013, 0.1361, 0.9707], ["Si", 0.6905, 0.0526, 0.6066], ["N", 0.9768, 0.5602, 0.9129], ["N", 0.4609, 0.2498, 0.919], ["O", 0.0357, 0.3746, 0.9465], ["O", 0.4897, 0.2792, 0.7605], ["Si", 0.038, 0.0457, 0.6076], ["N", 0.4029, 0.9883, 0.7669], ["N", 0.7441, 0.6821, 0.9688], ["N", 0.3469, 0.1744, 0.8053], ["Sr", 0.9985, 0.6851, 0.7405], ["O", 0.5005, 0.9652, 0.4735], ["O", 0.3724, 0.453, 0.7272], ["Si", 0.4286, 0.2756, 0.8018], ["Sr", 0.0509, 0.5771, 0.5985], ["Sr", 0.1952, 0.4739, 0.6876], ["O", 0.7012, 0.4089, 0.5286], ["O", 0.3469, 0.5996, 0.7821], ["N", 0.3943, 0.7656, 0.7385], ["O", 0.8549, 0.0457, 0.8051], ["N", 0.9145, 0.313, 0.6962], ["Sr", 0.72, 0.2412, 0.6692], ["N", 0.5049, 0.4303, 0.5816], ["O", 0.5798, 0.4004, 0.8855], ["Sr", 0.5571, 0.5212, 0.6981], ["Sr", 0.7228, 0.0416, 0.7544], ["Si", 0.0386, 0.6627, 0.9335], ["Sr", 0.7075, 0.3981, 0.5942], ["O", 0.2214, 0.978, 0.9391], ["Si", 0.7476, 0.6343, 0.5687], ["Sr", 0.4075, 0.0026, 0.693], ["O", 0.7893, 0.7405, 0.5921], ["O", 0.3277, 0.8138, 0.482], ["N", 0.1886, 0.0164, 0.7847], ["Sr", 0.7929, 0.4747, 0.8915], ["O", 0.4011, 0.0619, 0.9419], ["O", 0.131, 0.7239, 0.9124], ["O", 0.8487, 0.622, 0.8465], ["O", 0.7741, 0.0494, 0.6429], ["Sr", 0.1593, 0.8754, 0.6477], ["O", 0.0517, 0.1783, 0.6039], ["O", 0.8142, 0.46, 0.6555], ["O", 0.5415, 0.7521, 0.9515], ["O", 0.8897, 0.3052, 0.6192], ["O", 0.0486, 0.6644, 0.8273], ["Si", 0.9041, 0.8841, 0.4858], ["Si", 0.7727, 0.0496, 0.8397], ["Si", 0.4043, 0.3546, 0.9475], ["O", 0.7646, 0.3405, 0.4661], ["N", 0.7033, 0.6755, 0.5266], ["Sr", 0.5657, 0.6377, 0.8183], ["Si", 0.8687, 0.9758, 0.6625], ["N", 0.3467, 0.9771, 0.5256], ["O", 0.5366, 0.5329, 0.7642], ["O", 0.2464, 0.5209, 0.8466], ["O", 0.8914, 0.6491, 0.6475], ["O", 0.8382, 0.5463, 0.5698], ["Si", 0.9887, 0.2706, 0.9209], ["N", 0.4468, 0.5609, 0.8651], ["Si", 0.01, 0.2874, 0.7284], ["O", 0.9962, 0.4594, 0.84], ["O", 0.6595, 0.9863, 0.823], ["O", 0.0559, 0.8384, 0.784], ["Sr", 0.6821, 0.9038, 0.5312]]}, "structure_after_r2scan": {"lattice_angstrom": [[12.697, 0.0, 0.0], [0.0, 12.697, 0.0], [0.0, 0.0, 36.129]], "sites_fractional": [["Ga", 0.0158, 0.0263, 0.4318], ["In", 0.2313, 0.1897, 0.4566], ["Ga", 0.9985, 0.5832, 0.4477], ["In", 0.2443, 0.7604, 0.4395], ["Ga", 0.542, 0.0482, 0.4391], ["In", 0.6974, 0.2163, 0.438], ["Ga", 0.5303, 0.5535, 0.4429], ["In", 0.7987, 0.8205, 0.4232], ["Sb", 0.1152, 0.3773, 0.4118], ["Sb", 0.3846, 0.1398, 0.3986], ["Sb", 0.1288, 0.8843, 0.3902], ["Sb", 0.3817, 0.6285, 0.3974], ["Sb", 0.6104, 0.3816, 0.3915], ["Sb", 0.8806, 0.1502, 0.395], ["Sb", 0.6143, 0.8944, 0.3924], ["Sb", 0.8864, 0.6414, 0.3899], ["Ga", 0.0091, 0.2672, 0.3552], ["In", 0.2655, 0.0137, 0.3509], ["Ga", 0.0108, 0.7585, 0.3491], ["In", 0.243, 0.489, 0.357], ["Ga", 0.4991, 0.2544, 0.3504], ["In", 0.7603, 0.0116, 0.3512], ["Ga", 0.5027, 0.7535, 0.3525], ["In", 0.7519, 0.4984, 0.3512], ["Sb", 0.1164, 0.125, 0.3075], ["Sb", 0.3836, 0.375, 0.3075], ["Sb", 0.1164, 0.625, 0.3075], ["Sb", 0.3836, 0.875, 0.3075], ["Sb", 0.6164, 0.125, 0.3075], ["Sb", 0.8836, 0.375, 0.3075], ["Sb", 0.6164, 0.625, 0.3075], ["Sb", 0.8836, 0.875, 0.3075], ["Ga", 0.0, 0.0, 0.2636], ["In", 0.25, 0.25, 0.2636], ["Ga", 0.0, 0.5, 0.2636], ["In", 0.25, 0.75, 0.2636], ["Ga", 0.5, 0.0, 0.2636], ["In", 0.75, 0.25, 0.2636], ["Ga", 0.5, 0.5, 0.2636], ["In", 0.75, 0.75, 0.2636], ["Sb", 0.1164, 0.375, 0.2197], ["Sb", 0.3836, 0.125, 0.2197], ["Sb", 0.1164, 0.875, 0.2197], ["Sb", 0.3836, 0.625, 0.2197], ["Sb", 0.6164, 0.375, 0.2197], ["Sb", 0.8836, 0.125, 0.2197], ["Sb", 0.6164, 0.875, 0.2197], ["Sb", 0.8836, 0.625, 0.2197], ["Ga", 0.0, 0.25, 0.1757], ["In", 0.25, 0.0, 0.1757], ["Ga", 0.0, 0.75, 0.1757], ["In", 0.25, 0.5, 0.1757], ["Ga", 0.5, 0.25, 0.1757], ["In", 0.75, 0.0, 0.1757], ["Ga", 0.5, 0.75, 0.1757], ["In", 0.75, 0.5, 0.1757], ["Sb", 0.1164, 0.125, 0.1318], ["Sb", 0.3836, 0.375, 0.1318], ["Sb", 0.1164, 0.625, 0.1318], ["Sb", 0.3836, 0.875, 0.1318], ["Sb", 0.6164, 0.125, 0.1318], ["Sb", 0.8836, 0.375, 0.1318], ["Sb", 0.6164, 0.625, 0.1318], ["Sb", 0.8836, 0.875, 0.1318], ["Ga", 0.9982, 0.9921, 0.0871], ["In", 0.2501, 0.2509, 0.0863], ["Ga", 0.0131, 0.4859, 0.09], ["In", 0.2561, 0.7411, 0.0857], ["Ga", 0.4973, 0.9989, 0.0907], ["In", 0.7561, 0.2497, 0.0864], ["Ga", 0.4973, 0.4999, 0.0848], ["In", 0.7397, 0.7607, 0.0895], ["Sb", 0.0935, 0.3465, 0.043], ["Sb", 0.3843, 0.1144, 0.0474], ["Sb", 0.1089, 0.8568, 0.043], ["Sb", 0.3661, 0.6094, 0.0335], ["Sb", 0.6269, 0.3823, 0.0428], ["Sb", 0.8659, 0.0986, 0.0416], ["Sb", 0.5903, 0.8665, 0.0447], ["Sb", 0.8862, 0.6245, 0.0581], ["Ga", 0.0105, 0.1616, 0.9942], ["In", 0.2339, 0.9989, 0.0051], ["Ga", 0.0002, 0.7035, 0.006], ["In", 0.2026, 0.4777, 0.9945], ["Ga", 0.5255, 0.225, 0.0085], ["In", 0.6931, 0.0044, 0.9982], ["Ga", 0.4523, 0.7761, 0.9967], ["In", 0.7554, 0.5372, 0.007], ["N", 0.7306, 0.174, 0.8521], ["Si", 0.6621, 0.261, 0.8275], ["N", 0.2685, 0.8015, 0.7951], ["O", 0.9218, 0.5665, 0.7832], ["O", 0.8477, 0.9748, 0.711], ["Sr", 0.9888, 0.0425, 0.7639], ["O", 0.5692, 0.4398, 0.4724], ["Si", 0.4203, 0.8932, 0.5037], ["Sr", 0.8094, 0.4228, 0.7573], ["Si", 0.9641, 0.4822, 0.9571], ["Sr", 0.8969, 0.4231, 0.5217], ["O", 0.203, 0.0529, 0.6782], ["N", 0.9341, 0.6224, 0.4972], ["Si", 0.0248, 0.791, 0.8314], ["Sr", 0.9142, 0.2635, 0.836], ["O", 0.0674, 0.2599, 0.8897], ["Si", 0.939, 0.5733, 0.8269], ["O", 0.9707, 0.0178, 0.5706], ["N", 0.8543, 0.9966, 0.5119], ["O", 0.7617, 0.056, 0.5741], ["O", 0.0703, 0.1744, 0.7211], ["Sr", 0.6272, 0.8884, 0.8999], ["O", 0.56, 0.0673, 0.9018], ["Si", 0.4035, 0.7649, 0.694], ["O", 0.4223, 0.3157, 0.991], ["N", 0.374, 0.4061, 0.8051], ["N", 0.1244, 0.8616, 0.8494], ["O", 0.8555, 0.4479, 0.9759], ["Si", 0.3495, 0.4676, 0.8476], ["Si", 0.8114, 0.7725, 0.9511], ["O", 0.6461, 0.3566, 0.728], ["O", 0.6285, 0.5951, 0.5906], ["O", 0.7882, 0.7554, 0.9055], ["N", 0.4422, 0.1618, 0.5644], ["Si", 0.1874, 0.157, 0.703], ["O", 0.6653, 0.2171, 0.7833], ["Si", 0.627, 0.8578, 0.8088], ["Si", 0.479, 0.3044, 0.8793], ["Si", 0.7965, 0.6627, 0.4954], ["Sr", 0.7008, 0.7881, 0.7088], ["O", 0.6256, 0.9391, 0.6032], ["N", 0.0588, 0.5773, 0.977], ["Sr", 0.2735, 0.7253, 0.867], ["Si", 0.043, 0.7037, 0.5065], ["O", 0.265, 0.3713, 0.9486], ["N", 0.615, 0.5817, 0.9129], ["N", 0.4203, 0.6346, 0.6013], ["O", 0.3796, 0.4624, 0.6472], ["Si", 0.5963, 0.2555, 0.7477], ["N", 0.5218, 0.2553, 0.8375], ["O", 0.827, 0.8478, 0.6554], ["Si", 0.5085, 0.5096, 0.9018], ["O", 0.4204, 0.2687, 0.627], ["Si", 0.5028, 0.1243, 0.9358], ["N", 0.9792, 0.0005, 0.6482], ["Sr", 0.1374, 0.9764, 0.528], ["O", 0.1483, 0.0046, 0.5996], ["O", 0.1193, 0.6771, 0.5403], ["O", 0.7256, 0.3728, 0.8265], ["Si", 0.167, 0.8903, 0.8043], ["Si", 0.8687, 0.0696, 0.5501], ["Si", 0.9153, 0.3824, 0.6602], ["O", 0.7843, 0.9894, 0.8804], ["N", 0.9446, 0.7549, 0.9583], ["O", 0.6797, 0.8566, 0.768], ["Si", 0.4836, 0.1556, 0.6092], ["O", 0.5705, 0.6729, 0.4669], ["N", 0.6151, 0.1623, 0.616], ["Si", 0.3999, 0.4931, 0.7688], ["Sr", 0.3991, 0.2832, 0.6996], ["Sr", 0.1445, 0.4923, 0.7869], ["Sr", 0.4546, 0.0327, 0.8405], ["O", 0.9386, 0.2495, 0.7692], ["O", 0.3613, 0.8734, 0.9756], ["Si", 0.7896, 0.5807, 0.6742], ["O", 0.2233, 0.5972, 0.6346], ["Sr", 0.5651, 0.7706, 0.6223], ["N", 0.9221, 0.9208, 0.4433], ["N", 0.165, 0.6453, 0.7401], ["O", 0.8676, 0.3042, 0.9037], ["N", 0.9651, 0.1546, 0.9462], ["O", 0.8943, 0.2006, 0.5551], ["Si", 0.9615, 0.266, 0.5882], ["O", 0.3217, 0.8368, 0.6712], ["N", 0.8016, 0.7915, 0.4816], ["O", 0.3611, 0.3585, 0.8735], ["Si", 0.2706, 0.6975, 0.7605], ["Si", 0.5038, 0.559, 0.5751], ["O", 0.4173, 0.0767, 0.6359], ["O", 0.0791, 0.3817, 0.7382], ["Si", 0.3939, 0.8531, 0.7783], ["O", 0.5702, 0.3817, 0.6535], ["O", 0.0061, 0.8304, 0.5071], ["N", 0.4862, 0.5858, 0.53], ["O", 0.1083, 0.6784, 0.466], ["O", 0.675, 0.632, 0.667], ["Sr", 0.2096, 0.18, 0.9312], ["N", 0.5022, 0.8042, 0.5256], ["Sr", 0.3222, 0.6993, 0.5445], ["O", 0.1527, 0.1386, 0.9943], ["O", 0.7558, 0.5485, 0.4757], ["O", 0.3778, 0.889, 0.8984], ["Si", 0.4695, 0.3875, 0.6258], ["O", 0.3994, 0.644, 0.6762], ["Si", 0.2919, 0.077, 0.7771], ["O", 0.0176, 0.4513, 0.6521], ["Si", 0.5586, 0.6863, 0.5125], ["O", 0.9096, 0.8126, 0.8499], ["O", 0.9946, 0.7696, 0.614], ["O", 0.8123, 0.5925, 0.7179], ["Si", 0.6918, 0.4365, 0.4866], ["Si", 0.6238, 0.6633, 0.9469], ["O", 0.2789, 0.145, 0.736], ["Si", 0.8012, 0.7465, 0.8597], ["N", 0.3205, 0.2026, 0.5042], ["Sr", 0.1123, 0.4481, 0.8903], ["O", 0.5916, 0.1588, 0.7185], ["O", 0.1121, 0.0754, 0.4656], ["N", 0.4955, 0.8287, 0.8091], ["Sr", 0.4693, 0.3421, 0.5245], ["O", 0.76, 0.8902, 0.9582], ["Si", 0.3495, 0.5907, 0.6371], ["O", 0.2225, 0.2602, 0.6794], ["O", 0.0119, 0.3675, 0.5695], ["Sr", 0.2484, 0.1613, 0.6198], ["O", 0.5217, 0.8145, 0.6873], ["Sr", 0.7612, 0.1456, 0.9198], ["Si", 0.3399, 0.9391, 0.9365], ["N", 0.6872, 0.7796, 0.8409], ["Si", 0.3713, 0.1072, 0.5313], ["O", 0.4454, 0.467, 0.9391], ["Sr", 0.0496, 0.9008, 0.9131], ["Si", 0.8765, 0.7575, 0.6274], ["N", 0.5922, 0.1333, 0.9724], ["Si", 0.6835, 0.0493, 0.6111], ["N", 0.9526, 0.5526, 0.9172], ["N", 0.4491, 0.247, 0.9217], ["O", 0.0264, 0.3698, 0.9485], ["O", 0.4771, 0.2757, 0.7629], ["Si", 0.0303, 0.0472, 0.6097], ["N", 0.3887, 0.9842, 0.7692], ["N", 0.7322, 0.6769, 0.972], ["N", 0.3372, 0.1688, 0.8082], ["Sr", 0.9822, 0.6903, 0.7392], ["O", 0.5027, 0.9674, 0.4788], ["O", 0.3591, 0.4494, 0.7293], ["Si", 0.4166, 0.2727, 0.8041], ["Sr", 0.044, 0.5767, 0.6011], ["Sr", 0.1832, 0.4722, 0.69], ["O", 0.6952, 0.4095, 0.5299], ["O", 0.3293, 0.5957, 0.7839], ["N", 0.3798, 0.7625, 0.7404], ["O", 0.8426, 0.0424, 0.8079], ["N", 0.9034, 0.3121, 0.6991], ["Sr", 0.7098, 0.2408, 0.6719], ["N", 0.499, 0.4282, 0.5837], ["O", 0.5667, 0.397, 0.8882], ["Sr", 0.5461, 0.5186, 0.7003], ["Sr", 0.7141, 0.0392, 0.7556], ["Si", 0.0205, 0.6549, 0.9355], ["Sr", 0.7008, 0.3996, 0.5961], ["O", 0.2147, 0.9715, 0.9411], ["Si", 0.74, 0.6354, 0.5715], ["Sr", 0.3981, 0.9986, 0.695], ["O", 0.7811, 0.7391, 0.5962], ["O", 0.3259, 0.8161, 0.4843], ["N", 0.1759, 0.0133, 0.788], ["Sr", 0.7764, 0.467, 0.8896], ["O", 0.3924, 0.0581, 0.9447], ["O", 0.1146, 0.711, 0.9136], ["O", 0.8334, 0.6219, 0.8486], ["O", 0.7631, 0.0459, 0.6486], ["Sr", 0.1476, 0.8752, 0.6502], ["O", 0.0428, 0.18, 0.6067], ["O", 0.8031, 0.4587, 0.6585], ["O", 0.5318, 0.7472, 0.9538], ["O", 0.8801, 0.3058, 0.6221], ["O", 0.0358, 0.6609, 0.8321], ["Si", 0.8957, 0.8898, 0.4886], ["Si", 0.7576, 0.0468, 0.8417], ["Si", 0.3938, 0.3525, 0.95], ["O", 0.7637, 0.3448, 0.4675], ["N", 0.6984, 0.6785, 0.5293], ["Sr", 0.5545, 0.6343, 0.8205], ["Si", 0.8622, 0.9742, 0.6659], ["N", 0.3423, 0.979, 0.5282], ["O", 0.5207, 0.5323, 0.7665], ["O", 0.2325, 0.5167, 0.8487], ["O", 0.881, 0.6493, 0.6527], ["O", 0.8305, 0.5469, 0.5726], ["Si", 0.9777, 0.2673, 0.9224], ["N", 0.4328, 0.5575, 0.8672], ["Si", 0.9988, 0.2847, 0.7309], ["O", 0.9745, 0.4587, 0.8412], ["O", 0.6453, 0.9851, 0.8242], ["O", 0.0418, 0.8346, 0.7877], ["Sr", 0.6726, 0.908, 0.5343]]}, "definitions": "The barrier for holes is the channel's valence edge less the insulator's, and that for electrons is the insulator's conduction edge less the channel's. By our own rule, the glass's valence edge passes over one filled level for every 20 anions, which in oxides usually puts it 0.2 to 0.7 eV under the highest, and with nitrogen can put it further. Its conduction edge passes over up to as many empty levels that are spread over fewer than ten atoms.", "notes_on_the_results": {"caveats": ["The channel has next to no gap in this calculation, and any that the real one has would lower the barrier for electrons."]}, "run_times": ["r²SCAN and HSE06 on the channel's crystal in our DFT code (8 atoms): 296 s on 16 vCPUs (Intel Xeon).", "melt, quench and vibrations of the glass with PET-MAD, 6 runs (115 atoms): 3,086 to 3,284 s each on 4 vCPUs (AMD EPYC).", "r²SCAN relaxation of the glass in our DFT code, 6 runs (115 atoms): 226 to 850 s each on 16 vCPUs (AMD EPYC, Intel Xeon).", "levels of the glass in our DFT code, once with HSE06 and twice with dielectric-dependent PBE0, 6 runs (115 atoms): 249 to 459 s each on 16 vCPUs (AMD EPYC, Intel Xeon).", "melt and quench of the insulator on the channel with PET-MAD, 10 runs (285 atoms): 802 to 4,012 s each on 16 vCPUs (AMD EPYC, Intel Xeon).", "r²SCAN relaxation of the stack in our DFT code, 10 runs (285 atoms): 461 to 1,709 s each on 16 vCPUs (AMD EPYC, Intel Xeon)."]}